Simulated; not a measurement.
{"formula": "NaPuSeS", "space_group": "R3m", "property": "Bader charges", "method": {"name": "r²SCAN, with Bader's analysis of the density", "program": "our DFT code", "known_error": "In our tests on over 100 crystals, our DFT code's and VASP's mean charges of an element differed by 0.01 e in the median, and by about 0.3 e at most, in perchlorates, where our DFT code's match a calculation with all the electrons."}, "notes": ["A Bader charge is not an oxidation state: in a salt it's usually smaller, and in an alloy it also counts how the atoms share the space.", "Our own script averages the atoms' charges, and gives any maximum of the density on a bond between two like atoms of a non-metal or metalloid to those atoms.", "The values leave out spin–orbit coupling.", "The remaining notes are on the crystal's structure and ground state.", "A partly filled 5f shell has several states in r²SCAN, and a calculation can end in one that is up to 0.1 eV per atom above the lowest, with another gap and another ranking of the magnetic orders.", "r²SCAN puts the filled 5f levels of plutonium too high and the empty ones too low, so the real gap may be much wider than r²SCAN's.", "r²SCAN can choose the wrong magnetic order, or give one to a crystal that really has none."], "caution": "The crystal's structure or ground state is in some doubt; see the notes after the results.", "values": {"mean_charges_e": {"Na": 0.87, "Pu": 1.78, "Se": -1.29, "S": -1.35}, "mean_basin_volumes_Å3": {"Na": 9.7, "Pu": 21.1, "Se": 37.1, "S": 33.6}}, "structure": {"cell": {"a": 4.175, "c": 20.186}, "sites": [["Na", "3a", 0, 0, 0], ["Pu", "3a", 0, 0, 0.4943], ["Se", "3a", 0, 0, 0.2433], ["S", "3a", 0, 0, 0.7551]], "relaxed_in": "r²SCAN", "starting_structure": "a calculated one from the Alexandria database"}, "ground_state": {"method": "r²SCAN", "program": "our DFT code", "energy_above_hull_meV_per_atom": 3, "magnetic_order": "ferromagnetic", "kind_of_order_is_decided_in_this_method": false}, "notes_on_the_results": {"notes": ["The remaining notes are on the crystal's structure and ground state.", "The ground state's moments on plutonium are the spins alone, without the orbital moments that spin–orbit coupling brings. The real moments on plutonium, and their order, may be quite different, or they may vanish.", "The magnetic order is undecided, since the lowest states are too close to rank with confidence.", "A distortion to a lower symmetry strains the crystal by up to 0.5%, which is averaged out in the structure that is given."]}, "run_times": {"this_property": ["Our DFT code, r²SCAN single point with Bader charges (4 atoms, 405 k-points, spin-polarised): 2.5 min on 4 vCPUs (Intel Xeon)."]}}